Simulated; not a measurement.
{"formula": "MgNiF6", "space_group": "R-3", "property": "orbital make-up of the electronic states", "method": {"name": "r²SCAN+U (U = 2.4 eV on Ni), with Löwdin's projections of the states", "program": "our DFT code", "known_error": "In our tests on eleven compounds of Cr to Ni, VASP's U, which acts on other orbitals than our DFT code's, gave the d states 1 to 9 points more of the valence edge, in one made the lowest empty state another band's, and moved the d states' centre up by up to 0.4 eV and the anion's p down by up to 0.6 in the five where those were compared, while another choice of orbitals often changes a share by 10 to 60% of itself."}, "notes": ["Our DFT code projects the states on free atoms' orbitals, made orthogonal by Löwdin's method, and our own script averages over energy, so counts and shares are approximate.", "A shell's centre is the mean energy of the middle 80% of its filled states, over all its element's atoms, and its marks are the means around their 10% and 90% points. Its count includes its share of the bonds, so a formally empty shell has one too.", "What a shell has below the lowest energy that is counted, as in the 2s bands of N, O and F, is left out, so its count can be short.", "Energies are from the valence-band top, and states are counted down to −12 eV. A shell may have gaps between its marks, so its centre is a mean and needn't be a level. Weight in a distant band can pull a mark far out, and the centre too.", "The U lowers the filled states of the shell that it acts on and raises the empty ones, so these figures depend on its size.", "The shares of the highest filled and the lowest empty state are means over any states that are degenerate with them. Those within 0.3 eV can differ, since a flatter band nearby can outweigh that state.", "The rest of the states lies in shells that aren't named, such as most elements' outer s, or in no orbital, as between the atoms. Most metals' empty p shells aren't projected on, so their neighbours' counts and shares take in part of that weight.", "The remaining notes are on the crystal's structure and ground state.", "In a compound of low-spin Fe, Co or Ni without moments, the gap in r²SCAN+U can be too wide as well as too narrow."], "values": {"filled_shells": {"Ni 3d": {"electrons_per_atom": 7.7, "centre_eV": -3.66, "lower_mark_eV": -4.8, "upper_mark_eV": -0.5}, "F 2p": {"electrons_per_atom": 5.6, "centre_eV": -1.74, "lower_mark_eV": -4.5, "upper_mark_eV": -0.3}}, "shares_within_0.3_eV_of_the_valence_band_top_percent": {"F 2p": 88, "Ni 3d": 11}, "shares_within_0.3_eV_of_the_conduction_band_bottom_percent": {"Ni 3d": 54, "F 2p": 43, "the rest": 3}, "shares_of_the_highest_filled_state_percent": {"F 2p": 81, "Ni 3d": 18}, "shares_of_the_lowest_empty_state_percent": {"Ni 3d": 54, "F 2p": 41, "the rest": 5}}, "structure": {"cell": {"a": 4.831, "c": 13.021}, "sites": [["Mg", "3a", 0, 0, 0], ["Ni", "3b", 0, 0, 0.5], ["F", "18f", 0.0193, 0.3086, 0.5789]], "relaxed_in": "r²SCAN+U (U = 2.4 eV on Ni)", "starting_structure": "a calculated one from the Materials Project"}, "ground_state": {"method": "r²SCAN+U", "program": "our DFT code", "energy_above_hull_meV_per_atom": 0, "magnetic_order": "none"}, "run_times": {"this_property": ["Our DFT code, r²SCAN+U single point with density of states (8 atoms, 7×7×7 k-mesh, 14×14×14 k-mesh for the density of states): 11 s on 16 vCPUs (AMD EPYC)."]}}